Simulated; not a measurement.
{"formula": "Sr2GaSbP", "space_group": "P2_1/m", "property": "plasma frequency and Fermi velocity", "method": {"name": "r²SCAN+rVV10", "program": "The DFT code and BoltzTraP2 26.3.1", "known_error": "In our tests on 28 metals, its plasma frequencies missed the measured ones by 13% in the median and were mostly too high, most of all in the magnets Fe and FeSn, at 1.7 and 2.6 times the measured."}, "notes": ["BoltzTraP2 interpolated the bands from 512 irreducible k-points. The sums over the Fermi surface are at 300 K, without spin–orbit coupling. The plasma frequency is Drude's, unscreened. All electrons are taken to have one mean free path λ, which isn't calculated. Correlations that make electrons heavier are left out."], "structure": {"cell": {"a": 7.364, "b": 4.377, "c": 9.718, "beta": 107.31}, "sites": [["Sr", "2e", 0.2117, 0.25, 0.3958], ["Sr", "2e", 0.2341, 0.25, 0.9805], ["Ga", "2e", 0.5088, 0.25, 0.7732], ["Sb", "2e", 0.7054, 0.25, 0.3124], ["P", "2e", 0.8302, 0.25, 0.8176]], "relaxed_in": "r²SCAN+rVV10", "starting_structure": "a calculated one from the Alexandria database"}, "values": {"plasma_frequency_eV": 2.22, "rms_fermi_velocity_1e5_m_per_s": 3.65, "resistivity_times_mean_free_path_1e-16_ohm_m2": 38.6, "lowest_plasma_frequency_eV": 0.68, "highest_plasma_frequency_eV": 3.38, "resistivity_times_mean_free_path_along_best_axis_1e-16_ohm_m2": 16.8, "resistivity_times_mean_free_path_along_worst_axis_1e-16_ohm_m2": 355}, "ground_state": {"method": "r²SCAN+rVV10", "program": "dft", "energy_above_hull_meV_per_atom": 96, "magnetic_order": "none"}, "notes_on_the_results": {"notes": ["The plasma frequency is 3.38 eV along b, 1.69 at 2° from a and 0.68 at 2° from the normal to the ab plane, with a root mean square of 2.22. On their own k-mesh, these sums have 0.42 states per eV and atom at the Fermi level.", "The resistivity times λ is 16.8 × 10⁻¹⁶ Ω m² along b, 65.1 at 2° from a and 355 at 2° from the normal to the ab plane, with a harmonic mean of 38.6."]}, "run_times": {"this_property": ["r²SCAN+rVV10 single point with band energies, 5 runs (10 atoms, 144 k-points): from 12 s (bands at 77 k-points) to 27 s (bands at 320 k-points) on 16 vCPUs (AMD EPYC), summing to 97 s.", "BoltzTraP2, band interpolation and Boltzmann transport, 3 runs (10 atoms, 2 bands): from 2 s (77 irreducible k-points) to 3 s (512 irreducible k-points) on 4 vCPUs (AMD EPYC), summing to 7 s.", "Together these used 26 vCPU-minutes."]}}